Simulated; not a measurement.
{"material": "amorphous SiO₂/largely crystalline HfO₂ with an oxide layer of 50% Mg and 50% Sr, at 10.9×10¹⁴ cations/cm²", "family": "thinner and thicker dipole layers between amorphous silica and largely crystalline hafnia", "design": {"dopant": "Mg", "codopant": "Sr", "share": 50, "cations": 12}, "added_cations_1e14_per_cm2": {"Mg": 5.44, "Sr": 5.44}, "method": "Learned potentials made this structure. NEP89 quenched the two films, and PET-MAD relaxed them, and then, with every mass set to 25 u, melted the middle of the stack at 5000 K, held it at 3200 K for 4.5 ps, cooled it to 1400 K in 9 ps and then to 100 K, and relaxed it. r²SCAN at 500 eV (PAW, Γ point, dipole correction) then relaxed it for up to 12 steps, towards 0.12 eV/Å. Atoms tagged 0 stayed where the potentials put them, and those tagged 2 moved as one body. The undoped stacks' and crystalline oxides' values were calculated beforehand in the DFT code, with the same PAW files. A threshold shift is the vacuum step of a blank, which is the same stack with a layer of HfO₂, less this stack's. The blank's layer has as many cations as this one. What HSE06 adds to the blank is taken from a blank with eight. No cell was tested for whether bonds still join the silica to the hafnia.", "check_against_measurements": "At this dose the method failed its check. With La, Al and Y, mean shifts from the blank were 0.37 V off, where predicting no shift gives 0.29, though the three came out in the measured order. From the stack with no layer, which wasn't the check's zero, they were 0.20 V off. The measured values were interpolated or scaled from other doses, and the other elements and quantities are unchecked at this one. Measured with Mg alone, in other stacks: −0.2 V (Ritzenthaler et al., ICICDT 2015) and −0.5 V (Sato et al., VLSI Symposium 2008), both at unknown doses. Measured with Sr alone, in other stacks: the most negative of five caps of unknown dose (Kirsch et al., Applied Physics Letters, 2008), whose shifts were 0.25 to 0.6 V in size (Sivasubramani et al., VLSI Symposium 2007).", "limits": "There is no silicon channel, gate metal or fixed charge, and the layer was put at the interface by hand. The potentials have no explicit long-range electrostatics. PET-MAD's energies favour large dipoles more than r²SCAN's do, so it probably exaggerates differences between layers. The slab's free faces can set its gap. The melt's height is fixed by an assumed volume for each oxide, which the added thickness mostly repeats.", "note": "This is one small glass. Its step scatters from glass to glass by 0.6 to 1.2 V, depending on the layer, so only the mean of many is a prediction. A state's shares are as the DFT code divides it among the atoms, and another division would give other shares.", "zero_of_the_shifts": "The blank only adds HfO₂ to HfO₂, which should shift nothing, yet its vacuum step lies 0.41 ± 0.05 V from that of the stack with no layer, for an unknown cause. So the zero of these shifts is unsure by about that much, and those from the blank were mostly more negative than the measured ones.", "threshold_shift_of_all_cells_V": {"mean": -1.234, "standard_error": 0.091, "cells": 128, "mean_from_the_stack_with_no_layer": -0.824}, "r2SCAN": {"vacuum_step_hafnia_less_silica_eV": -0.422, "slab_gap_eV": 4.162, "highest_filled_state_shares": {"Si": 0.0, "O": 0.94, "Hf": 0.03, "Sr": 0.01, "Mg": 0.01}, "lowest_empty_state_shares": {"Si": 0.13, "O": 0.67, "Hf": 0.03, "Sr": 0.14, "Mg": 0.04}, "threshold_shift_V": -1.082, "largest_force_left_eV_per_angstrom": 0.083, "dopants": {"Mg": {"effective_coordination_number": 4.45, "oxygen_bond_angstrom": 2.036, "share_of_its_oxygens_on_Si": 0.25, "share_of_its_oxygens_on_Hf": 0.79}, "Sr": {"effective_coordination_number": 5.43, "oxygen_bond_angstrom": 2.585, "share_of_its_oxygens_on_Si": 0.62, "share_of_its_oxygens_on_Hf": 0.38}}, "Si_O_Si_bridges": 43, "oxygens_on_one_Si": 10, "O_O_bonds": 0}, "structure_from_the_learned_potentials": {"cell_angstrom": [10.5, 10.5, 30.0], "elements": "Si O Si O O O O O O Si O O Si O O O Si O O O Si O O O Si O O O O O Si O Si Si Si Si Si Si O O O O O Si Si O O O Si O O Si O Si Si O O Si O Si O O O O Si O O O O O Si O O Hf O O O O O O O O Hf Hf O Hf O O Hf O O O O O O O O O Hf Hf Hf Hf Hf Hf Hf O Hf O O O O O Hf Hf Hf Hf O O O Hf O O O Hf O O O Hf O O O O O Hf Hf O O O O Hf O Hf O O Sr O O Mg Mg O O O O O O Mg Sr Mg Mg O O Mg Sr Sr Sr O Sr O", "tags": "001010011000010001111111000001010000111000110110110101100110010001101110211221221112112121212112221212111221111211212211222211222212122112121221111111111111111111111111", "positions_angstrom": [[4.132, 8.754, 6.093], [2.688, 8.373, 5.392], [1.003, 9.044, 13.893], [7.721, 10.191, 6.455], [8.276, 8.522, 12.392], [3.812, 10.216, 6.701], [1.936, 1.716, 6.212], [4.316, 2.439, 10.383], [1.371, 5.51, 13.013], [5.612, 3.394, 6.805], [0.353, 2.418, 8.302], [10.269, 0.332, 6.808], [8.254, 7.881, 8.629], [9.656, 2.76, 10.471], [8.756, 3.938, 8.064], [3.432, 5.638, 8.512], [9.342, 2.672, 8.895], [2.485, 0.664, 10.94], [7.171, 6.16, 12.113], [6.838, 2.624, 10.923], [4.428, 8.795, 10.787], [5.394, 4.833, 10.495], [9.016, 2.7, 13.026], [1.62, 6.256, 10.433], [0.407, 1.832, 6.763], [3.043, 1.366, 8.481], [9.001, 9.326, 8.612], [4.945, 4.82, 6.382], [0.233, 7.231, 5.713], [1.06, 8.1, 12.537], [9.237, 6.753, 6.152], [3.247, 8.078, 9.924], [8.638, 3.799, 6.437], [2.546, 6.866, 9.137], [3.883, 5.871, 6.957], [1.753, 7.31, 6.239], [0.89, 6.594, 11.936], [9.88, 2.011, 11.883], [4.703, 10.21, 9.92], [9.83, 2.774, 5.936], [2.514, 5.866, 6.061], [5.71, 3.415, 8.41], [0.997, 2.187, 12.382], [2.236, 1.039, 12.482], [7.04, 8.724, 6.235], [5.574, 7.585, 10.686], [1.602, 8.446, 15.222], [8.46, 1.379, 8.417], [5.719, 3.276, 10.032], [9.92, 9.564, 14.115], [4.424, 7.41, 6.981], [8.387, 7.096, 11.611], [5.634, 8.903, 5.431], [5.674, 6.134, 11.429], [8.809, 9.974, 12.971], [9.16, 6.843, 7.774], [8.917, 5.226, 5.724], [3.699, 0.987, 9.905], [8.101, 7.308, 10.068], [3.354, 1.25, 6.913], [6.888, 8.104, 7.757], [9.79, 6.364, 11.762], [7.098, 3.296, 6.14], [4.581, 2.198, 6.401], [8.854, 0.055, 7.567], [3.294, 3.969, 14.271], [9.548, 0.399, 11.828], [1.863, 7.658, 7.858], [4.623, 5.988, 12.624], [5.746, 2.908, 14.114], [4.129, 2.564, 14.436], [8.114, 7.74, 5.489], [9.156, 1.565, 24.554], [6.628, 1.559, 19.081], [7.391, 5.068, 17.369], [6.347, 1.563, 24.604], [9.157, 5.068, 24.552], [7.975, 10.441, 18.78], [1.417, 3.314, 22.793], [3.912, 8.564, 24.555], [6.841, 5.628, 14.937], [2.808, 8.527, 20.981], [5.97, 6.528, 16.674], [10.451, 10.312, 24.181], [8.252, 3.177, 18.929], [4.173, 3.304, 20.507], [3.907, 1.57, 24.55], [8.318, 5.007, 20.894], [7.784, 1.565, 23.081], [6.588, 2.029, 16.998], [3.948, 6.813, 22.595], [2.749, 1.616, 20.909], [9.162, 8.566, 24.555], [5.278, 1.522, 20.692], [5.005, 4.475, 16.314], [3.904, 5.068, 24.556], [6.346, 5.063, 24.606], [3.942, 3.321, 22.595], [6.859, 5.048, 19.34], [5.201, 6.814, 24.181], [7.038, 3.762, 15.91], [2.535, 5.066, 23.079], [9.367, 3.087, 20.556], [9.204, 7.039, 20.451], [4.185, 6.815, 20.326], [6.667, 3.315, 22.792], [10.454, 6.814, 24.177], [0.001, 1.272, 20.431], [2.512, 10.264, 18.879], [7.959, 1.564, 20.935], [6.354, 8.486, 16.828], [9.193, 3.313, 22.598], [1.698, 5.096, 18.895], [1.502, 1.596, 19.078], [7.784, 5.065, 23.081], [4.079, 10.289, 20.371], [9.196, 10.313, 22.597], [1.097, 5.065, 24.602], [7.983, 8.671, 21.036], [9.118, 10.266, 20.456], [1.096, 1.563, 24.608], [6.353, 8.566, 24.607], [6.67, 10.314, 22.789], [5.196, 3.315, 24.179], [5.373, 5.109, 20.814], [5.216, 8.558, 20.197], [6.672, 6.816, 22.794], [5.204, 10.313, 24.179], [1.42, 10.315, 22.793], [3.946, 10.311, 22.598], [5.318, 6.31, 18.598], [9.196, 6.816, 22.595], [5.214, 0.143, 18.618], [2.539, 8.566, 23.081], [2.533, 1.565, 23.082], [0.282, 1.554, 17.521], [2.787, 4.989, 20.777], [1.423, 6.816, 22.787], [10.301, 8.781, 19.877], [10.447, 3.313, 24.181], [0.443, 3.524, 19.421], [7.788, 8.565, 23.082], [1.103, 8.563, 24.604], [2.961, 3.128, 18.703], [8.692, 0.612, 16.402], [0.296, 6.201, 19.68], [8.946, 3.123, 15.861], [7.091, 2.107, 12.804], [6.696, 8.722, 18.841], [3.545, 1.779, 13.073], [4.507, 7.043, 15.373], [3.878, 1.712, 15.777], [4.291, 9.165, 12.314], [1.761, 10.426, 13.496], [7.546, 0.219, 13.621], [4.956, 5.2, 14.395], [2.32, 6.217, 15.549], [9.947, 3.429, 17.552], [1.625, 8.388, 19.457], [7.778, 6.939, 19.135], [5.573, 3.371, 18.979], [4.462, 2.924, 17.312], [3.036, 4.236, 11.763], [3.995, 9.814, 16.728], [5.908, 8.307, 13.765], [0.964, 4.759, 17.008], [0.288, 3.706, 14.455], [2.745, 6.884, 18.739]]}, "structure_after_r2SCAN": {"cell_angstrom": [10.5, 10.5, 30.0], "elements": "Si O Si O O O O O O Si O O Si O O O Si O O O Si O O O Si O O O O O Si O Si Si Si Si Si Si O O O O O Si Si O O O Si O O Si O Si Si O O Si O Si O O O O Si O O O O O Si O O Hf O O O O O O O O Hf Hf O Hf O O Hf O O O O O O O O O Hf Hf Hf Hf Hf Hf Hf O Hf O O O O O Hf Hf Hf Hf O O O Hf O O O Hf O O O Hf O O O O O Hf Hf O O O O Hf O Hf O O Sr O O Mg Mg O O O O O O Mg Sr Mg Mg O O Mg Sr Sr Sr O Sr O", "tags": "001010011000010001111111000001010000111000110110110101100110010001101110211221221112112121212112221212111221111211212211222211222212122112121221111111111111111111111111", "positions_angstrom": [[4.132, 8.754, 6.093], [2.688, 8.373, 5.392], [0.924, 9.156, 13.872], [7.721, 10.191, 6.455], [8.206, 8.567, 12.341], [3.812, 10.216, 6.701], [1.936, 1.716, 6.212], [4.302, 2.457, 10.373], [1.313, 5.556, 13.005], [5.612, 3.394, 6.805], [0.353, 2.418, 8.302], [10.269, 0.332, 6.808], [8.254, 7.881, 8.629], [9.618, 2.818, 10.46], [8.756, 3.938, 8.064], [3.432, 5.638, 8.512], [9.342, 2.672, 8.895], [2.442, 0.653, 10.878], [7.129, 6.171, 12.096], [6.838, 2.637, 10.89], [4.423, 8.814, 10.774], [5.397, 4.855, 10.464], [8.986, 2.685, 13.017], [1.595, 6.308, 10.435], [0.407, 1.832, 6.763], [3.043, 1.366, 8.481], [9.001, 9.326, 8.612], [4.945, 4.82, 6.382], [0.233, 7.231, 5.713], [1.022, 8.153, 12.56], [9.237, 6.753, 6.152], [3.265, 8.084, 9.891], [8.638, 3.799, 6.437], [2.546, 6.866, 9.137], [3.883, 5.871, 6.957], [1.753, 7.31, 6.239], [0.848, 6.653, 11.941], [9.839, 2.036, 11.854], [4.708, 10.231, 9.913], [9.83, 2.774, 5.936], [2.514, 5.866, 6.061], [5.71, 3.415, 8.41], [0.962, 2.228, 12.285], [2.188, 1.085, 12.4], [7.04, 8.724, 6.235], [5.58, 7.624, 10.672], [1.511, 8.648, 15.246], [8.46, 1.379, 8.417], [5.704, 3.295, 10.028], [9.838, 9.644, 14.054], [4.424, 7.41, 6.981], [8.333, 7.121, 11.603], [5.634, 8.903, 5.431], [5.64, 6.162, 11.401], [8.735, 10.024, 12.898], [9.16, 6.843, 7.774], [8.917, 5.226, 5.724], [3.697, 1.0, 9.906], [8.076, 7.29, 10.049], [3.354, 1.25, 6.913], [6.888, 8.104, 7.757], [9.754, 6.43, 11.757], [7.098, 3.296, 6.14], [4.581, 2.198, 6.401], [8.854, 0.055, 7.567], [3.176, 3.989, 14.143], [9.493, 0.427, 11.75], [1.863, 7.658, 7.858], [4.515, 6.029, 12.519], [5.658, 2.963, 14.016], [4.048, 2.615, 14.316], [8.114, 7.74, 5.489], [8.931, 1.696, 24.367], [6.415, 1.677, 18.928], [7.186, 5.202, 17.236], [6.122, 1.693, 24.417], [8.932, 5.198, 24.364], [7.754, 10.559, 18.595], [1.192, 3.444, 22.605], [3.687, 8.694, 24.368], [6.61, 5.802, 14.805], [2.582, 8.654, 20.784], [5.76, 6.642, 16.571], [10.226, 10.443, 23.994], [8.06, 3.3, 18.76], [3.956, 3.429, 20.335], [3.682, 1.701, 24.363], [8.103, 5.134, 20.714], [7.559, 1.695, 22.894], [6.422, 2.175, 16.85], [3.723, 6.944, 22.408], [2.517, 1.749, 20.715], [8.938, 8.696, 24.367], [5.057, 1.644, 20.534], [4.826, 4.551, 16.186], [3.679, 5.198, 24.368], [6.121, 5.194, 24.418], [3.717, 3.451, 22.408], [6.635, 5.168, 19.205], [4.976, 6.945, 23.994], [6.867, 3.909, 15.77], [2.31, 5.196, 22.892], [9.159, 3.196, 20.38], [8.976, 7.163, 20.265], [3.952, 6.956, 20.158], [6.442, 3.445, 22.604], [10.229, 6.945, 23.989], [-0.231, 1.384, 20.185], [2.261, 10.394, 18.693], [7.739, 1.683, 20.749], [6.146, 8.602, 16.644], [8.968, 3.444, 22.41], [1.485, 5.232, 18.733], [1.296, 1.744, 18.881], [7.559, 5.195, 22.893], [3.839, 10.43, 20.18], [8.971, 10.443, 22.41], [0.872, 5.195, 24.415], [7.752, 8.798, 20.843], [8.896, 10.379, 20.283], [0.872, 1.694, 24.421], [6.128, 8.696, 24.419], [6.445, 10.444, 22.602], [4.971, 3.445, 23.992], [5.151, 5.239, 20.668], [4.984, 8.706, 19.989], [6.447, 6.946, 22.607], [4.979, 10.443, 23.992], [1.195, 10.445, 22.605], [3.722, 10.442, 22.411], [5.078, 6.424, 18.462], [8.972, 6.946, 22.407], [4.953, 0.327, 18.421], [2.314, 8.696, 22.894], [2.308, 1.695, 22.894], [0.125, 1.75, 17.278], [2.562, 5.131, 20.588], [1.198, 6.947, 22.6], [10.073, 8.896, 19.699], [10.222, 3.444, 23.994], [0.246, 3.66, 19.273], [7.563, 8.695, 22.895], [0.878, 8.693, 24.417], [2.768, 3.252, 18.526], [8.494, 0.785, 16.255], [0.039, 6.324, 19.437], [8.768, 3.285, 15.723], [7.047, 2.149, 12.77], [6.496, 8.855, 18.666], [3.512, 1.811, 12.953], [4.277, 7.126, 15.273], [3.744, 1.765, 15.643], [4.243, 9.186, 12.293], [1.689, 10.518, 13.449], [7.472, 0.267, 13.548], [4.726, 5.32, 14.316], [2.089, 6.368, 15.451], [9.719, 3.603, 17.425], [1.398, 8.536, 19.248], [7.541, 7.068, 18.958], [5.379, 3.493, 18.836], [4.302, 2.987, 17.17], [2.942, 4.278, 11.682], [3.687, 9.873, 16.556], [5.859, 8.357, 13.794], [0.778, 4.85, 16.84], [0.318, 3.623, 14.515], [2.517, 7.018, 18.538]]}, "run_times": ["melt and quench of 2 cells with the learned potential PET-MAD, 64 runs (168 atoms): 3,238 to 5,884 s each on 4 vCPUs (AMD EPYC, Intel Xeon).", "r²SCAN relaxation, 128 runs (168 atoms): 125 to 979 s each on 16 vCPUs (AMD EPYC, Intel Xeon).", "HSE06 single point, 4 runs (168 atoms): 448 to 914 s each on 16 vCPUs (AMD EPYC, Intel Xeon)."]}